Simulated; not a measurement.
{"material": "amorphous Si₆₇C₃₃ at 2.599 g/cm³", "nominal_atomic_percent": {"C": 33.0, "Si": 67.0}, "how_its_cells_were_made": "Learned potentials (NEPs) cooled 6 melts of about 100 atoms (starting temperature 3100 to 3500 K) at 29 to 120 K/ps, at the stated density. Of several coolings of each, the amorphous one of lowest energy was annealed by the learned potential PET-MAD. The amorphous ones were 5 from the NEP fitted to PBEsol. VASP, in r²SCAN+rVV10 without spin, then relaxed each glass's atoms at 0 K. Springs hindered gas molecules from forming while it was hot. The density is an input. So fast a quench leaves far more dangling bonds than a real film has, and the composition may really crystallise or unmix.", "remarks": ["Some of these results are doubtful; see the notes after them."], "cell": "Number 1 of 5. One cell's values scatter about the glass's.", "atoms_in_the_cell": {"C": 33, "Si": 67}, "structure": {"method": "A learned potential's quench, last relaxed in r²SCAN+rVV10 by our DFT code.", "cubic_cell_side_angstrom": 11.333, "positions_angstrom": {"C": [[4.55, 7.45, 10.22], [1.01, 10.87, 8.27], [2.12, 2.93, 5.32], [4.27, 0.0, 1.0], [5.2, 4.34, 4.93], [8.42, 5.17, 1.18], [3.14, 9.92, 3.46], [7.08, 7.26, 8.08], [8.21, 9.84, 6.78], [3.47, 10.17, 9.57], [4.24, 8.24, 7.3], [2.43, 8.82, 0.59], [3.08, 1.67, 9.02], [7.77, 4.19, 7.16], [1.72, 7.85, 8.87], [5.15, 8.45, 1.79], [11.02, 9.33, 10.64], [4.06, 7.23, 4.39], [9.8, 7.92, 1.72], [0.76, 6.49, 0.12], [7.11, 1.84, 5.25], [7.31, 7.82, 11.26], [9.35, 1.45, 7.48], [1.46, 0.38, 11.26], [7.1, 4.89, 10.04], [3.45, 5.96, 1.53], [9.88, 3.97, 9.41], [9.57, 6.74, 9.94], [1.22, 7.37, 2.99], [2.9, 5.65, 6.74], [4.82, 3.13, 7.19], [0.35, 10.29, 2.33], [1.66, 8.65, 5.86]], "Si": [[11.11, 1.19, 0.07], [10.2, 1.11, 4.48], [2.08, 4.23, 3.9], [2.0, 7.16, 1.31], [8.12, 7.89, 9.54], [4.72, 6.81, 2.65], [5.23, 7.26, 8.49], [8.59, 2.82, 4.29], [4.3, 4.9, 7.82], [6.76, 2.95, 9.95], [2.99, 8.53, 10.13], [8.65, 2.9, 8.37], [6.17, 5.11, 3.49], [3.7, 5.54, 5.05], [10.37, 0.34, 2.23], [2.48, 8.26, 4.18], [8.02, 10.14, 8.66], [2.23, 0.19, 9.54], [3.16, 4.76, 9.81], [2.73, 1.11, 1.18], [10.94, 5.68, 6.34], [5.63, 8.55, 11.32], [4.82, 2.05, 8.7], [8.9, 5.06, 10.59], [4.47, 5.89, 11.32], [11.16, 8.16, 5.47], [4.1, 10.08, 7.79], [5.07, 8.3, 5.62], [2.69, 4.05, 1.62], [0.34, 9.15, 8.86], [1.57, 4.22, 6.75], [7.92, 6.46, 4.5], [8.21, 8.84, 1.3], [4.76, 10.26, 4.48], [4.91, 10.68, 10.67], [9.3, 6.27, 2.52], [6.83, 5.96, 0.28], [7.31, 8.16, 6.32], [7.18, 1.88, 0.74], [8.9, 4.72, 5.71], [6.95, 5.42, 8.27], [5.75, 0.53, 2.05], [7.7, 3.69, 2.2], [4.04, 2.78, 5.46], [6.41, 9.56, 2.73], [10.59, 7.61, 11.29], [10.05, 9.5, 6.98], [2.52, 7.52, 7.18], [10.58, 0.2, 7.98], [11.31, 3.24, 10.35], [0.98, 10.0, 0.54], [0.27, 5.63, 3.14], [8.46, 0.58, 6.08], [11.11, 8.6, 2.98], [0.57, 4.74, 0.83], [1.94, 10.56, 6.61], [8.53, 11.18, 0.82], [5.49, 1.17, 4.4], [6.37, 3.4, 6.19], [1.84, 11.27, 3.14], [3.71, 9.63, 1.7], [1.25, 1.14, 5.1], [5.99, 11.31, 8.69], [1.34, 6.22, 9.69], [9.83, 10.79, 10.21], [1.91, 3.06, 8.95], [10.61, 5.65, 8.72]]}}, "density": {"method": "It's an input.", "g_per_cm3": 2.6}, "pressure": {"method": "The static pressure at that density, in r²SCAN+rVV10 by our DFT code.", "known_error": "It was within 1.5 GPa of VASP's in 19 films. It depends on the quench, and isn't a prediction of a deposited film's stress.", "gpa": -3.6}, "thermal_conductivity": {"method": "Calculated by the harmonic theory of Allen and Feldman, in r²SCAN+rVV10 without spin, by our plane-wave PAW DFT code. That relaxed the cell's atoms again at its volume, to 0.003 eV/Å, and found its force constants by perturbation theory, at 500 eV and the k-point (¼, ¼, ¼). They were interpolated to 4×4×4 wavevectors, with the long-ranged forces of the Born charges. A mode's diffusivity sums its couplings to the others by the heat flux, and we gave that sum's delta function a Gaussian's standard deviation of 1.4 meV, which is four spacings of the lower half of the modes. The modes have Bose–Einstein statistics, and the structure is frozen at every temperature. Anharmonicity, the long free paths of sound waves, any electrons' heat and a film's interfaces are left out.", "known_error": "It failed its check, and can read far too low. For 17 films of silicon nitride, silicon and carbon at room temperature, it gave a median 0.7 of the measured value, and 0.4 to 1.0 for eight in ten. It told them apart no better than one constant does. Hydrogenated silicon came out at a third of the measured value, and a bulk diamond-like carbon at under a tenth. Three carbon films read 0.8 to 1.5 at room temperature, and 0.4 to 0.9 at 100 K.", "cautions": ["Some of these results are doubtful; see the notes after them."], "at_300_k_w_per_m_k": 0.957, "along_x_y_and_z_at_300_k_w_per_m_k": [0.984, 0.871, 1.01], "by_temperature_w_per_m_k": {"100 K": 0.453, "150 K": 0.669, "200 K": 0.808, "250 K": 0.897, "300 K": 0.957, "400 K": 1.03, "500 K": 1.06, "600 K": 1.09}, "notes_on_the_results": {"cautions": ["In this cell, halving or doubling the Gaussian changes the value at 300 K by 10%.", "In this cell, halving or doubling the Gaussian changes the value at 100 K by 21%."]}}, "dielectric_response": {"method": "Perturbation theory in r²SCAN+rVV10 by our DFT code, on a shifted 2×2×2 mesh, with the ions' part from the harmonic modes at Γ. One soft mode can dominate that part in a cell.", "known_error": "These weren't checked against measurements, and defect levels in a quenched cell's gap can inflate them. In 16 cells the electronic constant was a median 7% above that of a method in VASP, and the static one 11%.", "electronic_dielectric_constant": 13.1, "static_dielectric_constant": 16.7, "mean_born_charges_e": {"C": -3.15, "Si": 1.55}}, "notes_on_the_results": {"remarks": ["1 of the 6 melts ended with crystallites or stacked layers, and is left out."]}, "run_times": ["r²SCAN+rVV10 relaxation, perturbation theory with a field and Allen–Feldman sums in our DFT code (100 atoms): 609 s on 16 vCPUs (AMD EPYC)."]}